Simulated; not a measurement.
{"material": "amorphous Ta₅₆Ti₄₄ oxide", "family": "optical oxide films and glasses", "design": {"base": "Ta", "second": "Ti", "second_percent": 44, "third": null, "third_percent": 0, "fourth": null, "fourth_percent": 0}, "nominal_atomic_percent": {"O": 69.51, "Ta": 17.07, "Ti": 13.41}, "method": "One cell of this glass, which learned potentials quenched from the melt and DFT then relaxed. One cell's values scatter about the glass's. Springs kept the hot anions from pairing. So fast a quench leaves more disorder than a real glass has, and the composition may really crystallise or unmix. VASP then calculated the cells in r²SCAN+rVV10 at one k-point, without spin. A learned potential proposes how the ions follow a strain or a field, and directions in which it slides are pinned. That can leave one cell's modulus a fifth too high. The moduli are Voigt's averages, an upper bound. Neighbours are counted within 1.32 times the cation's usual distance to its three nearest anions, and their means are over the cations. The mean bond length averages each kind of bond's median. The formation energy is from the elements' crystals and molecules, with no correction. The electrons' responses are plain r²SCAN's. The spectrum is of independent electrons on a finer mesh, with the empty bands raised by HSE06's shift. Tauc's line is fitted where α is 30,000 to 200,000 per cm, and no gap is given where it ends well below the cells' lowest transitions. The index is at 633 nm, from ε∞ in a finite field, with that spectrum's dispersion.", "check_against_measurements": {"summary": "Against measurements on dense films and bulk glasses of oxides and oxynitrides, this method's mean error, and its root-mean-square error in a change, were: density 1% low and 5% (45 cases); Young's modulus 18% low and 21% (29 cases); index 1% high and 3% (34 cases); dielectric constant κ 3% low and 37% (76 cases); Tauc gap 13% low and 23% (31 cases, and 1 with no value). Over amorphous materials of all sorts, they were 1% high and 2% for 50 bond lengths, and 1% high and 13% for 53 coordination numbers. No formation energy or thermal conductivity was compared.", "properties": {"density": {"bar": "met", "least_change_taken_as_resolved": "12%"}, "Young's modulus": {"bar": "missed, with an error in a change of 21% (23% among films), against a bar of 11% and 64% for predicting no change", "least_change_taken_as_resolved": "26%"}, "refractive index": {"bar": "missed, with an error in a change of 4.1% among films, against a bar of 3.5% and 19% for predicting no change", "least_change_taken_as_resolved": "7%"}, "dielectric constant κ": {"bar": "missed, with an error in a change of 37% (45% among films), against a bar of 15% and 90% for predicting no change", "least_change_taken_as_resolved": "57%"}, "Tauc gap": {"bar": "missed, with an error in a change of 23%, against a bar of 9% and 39% for predicting no change", "least_change_taken_as_resolved": "26%"}, "mean bond length": {"bar": "missed, with an error in a change of 2.7% among films, against a bar of 2% and 22% for predicting no change", "least_change_taken_as_resolved": "4%"}, "mean coordination number": {"bar": "missed, with an error in a change of 13% (15% among films), against a bar of 10% and 69% for predicting no change", "least_change_taken_as_resolved": "17%"}}}, "atoms_in_the_cell": {"O": 68, "Ta": 16, "Ti": 14}, "density_g_per_cm3": 6.177, "youngs_modulus_gpa": 85.233, "mean_coordination": 5.667, "mean_bond_length_angstrom": 1.956, "formation_energy_ev_per_atom": -3.128, "static_dielectric_constant": 22.718, "refractive_index": 2.23, "tauc_gap_ev": 4.152, "bulk_modulus_gpa": 65.645, "shear_modulus_gpa": 33.201, "electronic_dielectric_constant": 4.729, "hse06_gap_between_levels_at_gamma_ev": 4.295, "failures": [], "structure_from_the_learned_potential": {"cubic_cell_side_angstrom": 10.819, "positions_angstrom": {"O": [[2.314, 7.464, 4.121], [5.376, 0.249, 5.43], [1.972, 8.697, 0.984], [0.726, 8.223, 9.621], [1.574, 6.53, 2.003], [3.544, 2.735, 9.628], [9.343, 8.275, 0.584], [8.278, 1.048, 10.143], [5.49, 0.441, 2.44], [4.19, 6.513, 2.143], [10.764, 10.466, 3.589], [2.048, 6.657, 7.461], [8.207, 5.852, 1.653], [0.442, 8.908, 6.513], [6.872, 6.528, 10.67], [8.355, 3.573, 3.96], [2.895, 1.709, 5.047], [2.455, 4.045, 6.449], [7.76, 9.804, 1.962], [3.264, 9.251, 9.463], [10.631, 10.394, 0.027], [6.527, 0.837, 7.747], [1.674, 1.644, 2.493], [10.341, 5.482, 3.398], [9.047, 9.976, 5.64], [4.118, 2.614, 1.412], [4.848, 5.236, 0.028], [6.796, 5.698, 8.065], [9.29, 8.227, 3.538], [0.901, 10.774, 8.322], [5.288, 2.806, 4.168], [6.528, 7.523, 2.598], [0.068, 1.182, 5.854], [5.138, 0.398, 9.964], [8.761, 1.386, 7.014], [10.356, 3.935, 6.351], [2.561, 0.387, 0.151], [0.714, 2.12, 10.449], [8.679, 7.256, 8.939], [2.082, 10.287, 4.756], [7.547, 5.945, 4.633], [1.981, 4.061, 0.462], [6.977, 9.595, 4.32], [3.544, 0.531, 7.612], [3.462, 8.876, 6.377], [1.113, 4.444, 8.802], [10.485, 5.791, 10.691], [6.935, 9.137, 6.908], [7.254, 9.479, 10.183], [9.292, 0.722, 1.923], [6.09, 4.563, 2.652], [8.144, 1.05, 4.434], [5.168, 4.887, 5.579], [2.563, 4.373, 3.889], [7.361, 3.523, 6.211], [9.854, 3.557, 1.126], [4.183, 9.083, 3.526], [5.583, 8.066, 8.926], [9.248, 3.335, 9.109], [6.322, 3.011, 8.884], [7.244, 2.478, 1.728], [4.759, 8.842, 1.055], [9.121, 9.901, 8.303], [4.632, 2.75, 6.927], [10.429, 2.397, 3.835], [0.807, 6.172, 5.454], [4.373, 5.081, 8.396], [2.597, 6.387, 10.174]], "Ta": [[5.983, 6.041, 1.544], [5.84, 4.236, 7.265], [8.775, 6.467, 3.333], [10.751, 3.761, 10.154], [9.014, 2.544, 2.376], [3.084, 7.969, 2.349], [8.806, 10.276, 0.33], [3.606, 10.715, 5.85], [2.345, 2.094, 0.84], [7.204, 10.788, 6.112], [8.934, 10.173, 3.636], [1.472, 9.962, 9.902], [5.9, 9.444, 2.773], [1.867, 7.84, 6.07], [9.404, 2.615, 5.525], [4.725, 1.653, 8.63]], "Ti": [[1.103, 0.946, 4.178], [1.155, 7.064, 0.109], [1.135, 4.996, 6.999], [3.584, 3.402, 5.11], [7.937, 1.995, 8.692], [8.844, 6.768, 10.694], [7.72, 8.731, 8.546], [1.358, 5.74, 3.674], [5.548, 2.256, 2.41], [5.608, 6.291, 9.256], [10.367, 10.462, 7.038], [3.235, 4.675, 10.041], [6.643, 4.306, 4.483], [4.894, 9.4, 10.115]]}}, "structure_relaxed_by_dft": {"cubic_cell_side_angstrom": 10.775, "positions_angstrom": {"O": [[2.231, 7.482, 4.06], [5.387, 0.272, 5.409], [1.931, 8.694, 0.973], [0.717, 8.184, 9.559], [1.599, 6.494, 1.961], [3.498, 2.721, 9.587], [9.273, 8.239, 0.572], [8.203, 1.073, 10.133], [5.472, 0.427, 2.432], [4.197, 6.493, 2.186], [10.771, 10.404, 3.572], [2.062, 6.638, 7.41], [8.158, 5.77, 1.58], [0.351, 8.785, 6.602], [6.801, 6.598, 10.618], [8.35, 3.578, 3.954], [2.911, 1.617, 4.976], [2.432, 3.986, 6.406], [7.708, 9.801, 1.946], [3.26, 9.195, 9.427], [10.58, 10.365, 0.004], [6.498, 0.83, 7.745], [1.684, 1.605, 2.503], [10.266, 5.514, 3.347], [9.039, 9.954, 5.62], [4.118, 2.617, 1.396], [4.825, 5.206, 0.008], [6.746, 5.678, 8.035], [9.256, 8.209, 3.495], [0.928, 10.752, 8.282], [5.28, 2.776, 4.146], [6.577, 7.478, 2.587], [0.072, 1.21, 5.869], [5.112, 0.414, 9.973], [8.714, 1.395, 6.995], [10.312, 3.966, 6.354], [2.577, 0.378, 0.163], [0.736, 2.1, 10.374], [8.638, 7.225, 8.866], [1.949, 10.156, 4.976], [7.498, 5.925, 4.612], [1.961, 4.059, 0.486], [6.975, 9.554, 4.31], [3.565, 0.461, 7.589], [3.527, 8.744, 6.343], [1.199, 4.438, 8.794], [10.442, 5.77, 10.616], [6.924, 9.096, 6.857], [7.185, 9.445, 10.133], [9.301, 0.696, 1.926], [6.079, 4.512, 2.625], [8.119, 1.069, 4.408], [5.116, 4.862, 5.53], [2.544, 4.337, 3.864], [7.323, 3.506, 6.192], [9.856, 3.522, 1.118], [4.136, 9.091, 3.537], [5.548, 8.061, 8.843], [9.208, 3.349, 9.057], [6.271, 3.011, 8.854], [7.245, 2.445, 1.711], [4.738, 8.774, 1.07], [9.078, 9.902, 8.325], [4.59, 2.723, 6.894], [10.423, 2.386, 3.841], [0.822, 6.157, 5.42], [4.322, 5.063, 8.34], [2.636, 6.406, 10.138]], "Ta": [[5.938, 5.994, 1.51], [5.782, 4.227, 7.219], [8.663, 6.474, 3.266], [10.718, 3.747, 10.106], [9.005, 2.522, 2.382], [3.064, 7.959, 2.322], [8.749, 10.243, 0.313], [3.619, 10.585, 5.836], [2.342, 2.085, 0.848], [7.194, 10.768, 6.078], [8.927, 10.137, 3.614], [1.47, 9.924, 9.876], [5.885, 9.384, 2.779], [1.831, 7.854, 6.015], [9.376, 2.63, 5.534], [4.702, 1.636, 8.604]], "Ti": [[1.097, 0.938, 4.214], [1.153, 7.03, 0.092], [1.163, 5.001, 6.975], [3.565, 3.349, 5.071], [7.888, 2.003, 8.666], [8.789, 6.735, 10.616], [7.678, 8.709, 8.493], [1.327, 5.716, 3.637], [5.543, 2.233, 2.39], [5.543, 6.294, 9.199], [10.339, 10.407, 7.038], [3.161, 4.653, 9.962], [6.621, 4.276, 4.454], [4.885, 9.37, 10.081]]}}, "run_times": ["melt and quench on the learned potential PET-MAD-S 1.6 (with VASP's single points, to correct its pressure), 6 runs (98 to 102 atoms): 7,390 to 12,454 s each on 4 vCPUs (AMD EPYC).", "r²SCAN+rVV10 relaxation in VASP, 6 runs (98 to 102 atoms): 874 to 1,801 s each on 16 vCPUs (AMD EPYC).", "r²SCAN response to a field in VASP, 4 runs (98 to 102 atoms): 1,545 to 3,071 s each on 16 vCPUs (AMD EPYC).", "r²SCAN+rVV10 force constants in VASP, 4 runs (98 to 102 atoms): 515 to 866 s each on 16 vCPUs (AMD EPYC).", "r²SCAN+rVV10 elastic constants in VASP, 6 runs (98 to 102 atoms): 950 to 1,437 s each on 16 vCPUs (AMD EPYC).", "HSE06 levels in VASP, 4 runs (98 to 102 atoms): 228 to 452 s each on 16 vCPUs (AMD EPYC, Intel Xeon).", "r²SCAN optical spectrum in VASP, 4 runs (98 to 102 atoms): 509 to 1,140 s each on 16 vCPUs (AMD EPYC, Intel Xeon).", "r²SCAN response to a field in VASP (again, by damped steps, as the Born charges had missed their sum rule) (98 atoms): 3,509 s on 16 vCPUs (AMD EPYC)."]}